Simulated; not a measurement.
{"formula": "La2AuInTe5", "space_group": "Cmc2_1", "property": "refractive index and optical absorption", "method": {"name": "r²SCAN+rVV10 by independent particles, moved to HSE06's gap, without excitons, local fields, phonons or spin–orbit coupling", "program": "dft", "known_error": "In our tests on 54 crystals with direct gaps over 1.2 eV, it missed the refractive index measured below the gap by 3% on average, while Abbe numbers were about a quarter too high, and absorption near the edge was often only half the measured."}, "notes": ["If p, d or f levels of Au and Te form a band edge, spin–orbit coupling mixes them, which can brighten a weak or forbidden transition, though not one that parity forbids, and can shrink the spread between polarisations. r²SCAN+rVV10 misplaces the f levels of La, so the transitions from or to them are unreliable.", "The remaining notes are on the crystal's structure and ground state.", "Without spin–orbit coupling, a narrow gap in r²SCAN+rVV10 of a compound of Sb, Te, Hg or Tl can be too wide as well as too narrow.", "With spin–orbit coupling a gap in r²SCAN+rVV10 is usually too narrow, so it needn't be nearer the real one than the gap without."], "caution": "Some of these results are doubtful; see the notes after them.", "structure": {"cell": {"a": 4.493, "b": 19.534, "c": 13.108}, "sites": [["La", "4a", 0, 0.1186, 0], ["La", "4a", 0, 0.126, 0.379], ["Au", "4a", 0, 0.2608, 0.5666], ["In", "4a", 0, 0.4139, 0.2102], ["Te", "4a", 0, 0.0374, 0.6028], ["Te", "4a", 0, 0.3032, 0.3471], ["Te", "4a", 0, 0.3105, 0.0343], ["Te", "4a", 0, 0.3691, 0.6892], ["Te", "4a", 0, 0.4958, 0.3944]], "relaxed_in": "r²SCAN+rVV10", "starting_structure": "a calculated one from the Alexandria database"}, "values": {"refractive_index_at_long_wavelengths": 3.51, "electronic_permittivity": 12.3, "refractive_index_at_589_nm": 4.15, "refractive_index_at_589_nm_by_polarisation": {"along a": 4.04, "along b": 4.28, "along c": 4.15}, "birefringence_at_long_wavelengths": 0.158, "birefringence_at_589_nm": 0.246, "abbe_number": null, "onset_of_direct_absorption_at_1_per_μm_eV": 0.97, "onset_above_band_gap_eV": 0.16, "onset_of_direct_absorption_at_10_per_μm_eV": 1.66, "direct_absorption_at_589_nm_per_μm": 23, "efficiency_of_an_ideal_solar_cell_0.5_μm_thick_by_direct_absorption_percent": 22.8}, "ground_state": {"method": "r²SCAN+rVV10", "program": "dft", "energy_above_hull_meV_per_atom": 61, "magnetic_order": "none"}, "notes_on_the_results": {"notes": ["Every transition is moved up by 0.23 eV, which makes the least direct gap 0.83 eV, as in HSE06. That is also its band gap, to within 0.02 eV.", "The transition across r²SCAN+rVV10's least direct gap, at Γ, is weak: its Kane energy 2|p|²/m is 0.59 eV, as a mean over polarisations (0.00 along a, 1.8 along b and 0.00 along c). The first transition at that point whose mean Kane energy is 1 eV or more lies 0.51 eV higher.", "Some polarisation reaches 1 per μm at 0.86 eV, and at 1.47 eV all of them do, a spread of 0.61 eV. By axis, it is first reached at 1.47 eV along a, 0.86 eV along b and 1.03 eV along c.", "Up to 8 eV, the mean ε₂, smoothed by 0.1 eV, has a peak of 14 at 3.3 eV.", "Light of 589 nm lies above the direct gap, so the index there is the real part of a complex one, which we haven't tested and which can change fast with the wavelength. The mean index doesn't rise from 656 nm to 486, where it is 4.09 and 3.99, so it has no Abbe number.", "Sunlight (AM1.5G) offers 53.7 mA/cm² above the band gap of 0.81 eV, of which a film 500 nm thick on a mirror, with no reflection at its front, absorbs 47.0. With only the radiative loss of a perfect absorber with that gap, a film's efficiency would be 22.8%.", "Spin–orbit coupling, which is left out, narrows the least direct gap by 0.23 eV, and may move the onsets by as much.", "The onsets share the error of HSE06's gap. In our tests on 27 semiconductors to which it gave under 1 eV, HSE06 missed the measured gap by 0.2 eV on average.", "The remaining notes are on the crystal's structure and ground state.", "The ground state's band edges weren't searched for again with spin–orbit coupling, so its gap with that may be too wide."]}, "run_times": {"this_property": ["HSE06 single point with band energies (18 atoms, 24 k-points, bands at 5 k-points): 45 s on 32 vCPUs (AMD EPYC).", "r²SCAN+rVV10 single point with independent-particle optics (18 atoms, 81 k-points, 282 bands, k·p interpolation between the k-points): 1.7 min on 16 vCPUs (AMD EPYC).", "r²SCAN+rVV10 single point with independent-particle optics (18 atoms, 81 k-points, 1 k-point for the optics, 78 empty bands): 51 s on 16 vCPUs (AMD EPYC).", "Together these used 65 vCPU-minutes."]}}